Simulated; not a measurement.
{"formula": "Ca3Ni4Al2", "space_group": "C2/m", "property": "plasma frequency and Fermi velocity", "method": {"name": "r²SCAN", "program": "The DFT code and BoltzTraP2 26.3.1", "known_error": "In our tests on 28 metals, its plasma frequencies missed the measured ones by 13% in the median and were mostly too high, most of all in the magnets Fe and FeSn, at 1.7 and 2.6 times the measured."}, "notes": ["BoltzTraP2 interpolated the bands from 2664 irreducible k-points. The sums over the Fermi surface are at 300 K, without spin–orbit coupling. The plasma frequency is Drude's, unscreened. All electrons are taken to have one mean free path λ, which isn't calculated. Correlations that make electrons heavier are left out."], "values": {"plasma_frequency_eV": 4.01, "rms_fermi_velocity_1e5_m_per_s": 4.52, "resistivity_times_mean_free_path_1e-16_ohm_m2": 15.0, "lowest_plasma_frequency_eV": 2.29, "highest_plasma_frequency_eV": 5.5, "resistivity_times_mean_free_path_along_best_axis_1e-16_ohm_m2": 8.92, "resistivity_times_mean_free_path_along_worst_axis_1e-16_ohm_m2": 37.2}, "structure": {"cell": {"a": 10.368, "b": 4.071, "c": 8.199, "beta": 101.96}, "sites": [["Ca", "2a", 0, 0, 0], ["Ca", "4i", 0.3766, 0, 0.6185], ["Ni", "4i", 0.09, 0, 0.6387], ["Ni", "4i", 0.2559, 0, 0.915], ["Al", "4i", 0.3209, 0, 0.2169]], "relaxed_in": "r²SCAN", "starting_structure": "a calculated one from the Open Quantum Materials Database"}, "ground_state": {"method": "r²SCAN", "program": "dft", "energy_above_hull_meV_per_atom": 32, "magnetic_order": "none"}, "notes_on_the_results": {"notes": ["The plasma frequency is 5.50 eV along b, 3.56 at 22° from [101] and 2.29 at 8° from [10−1], with a root mean square of 4.01. On their own k-mesh, these sums have 0.57 states per eV and atom at the Fermi level.", "The resistivity times λ is 8.92 × 10⁻¹⁶ Ω m² along b, 16.4 at 23° from [101] and 37.2 at 9° from [10−1], with a harmonic mean of 15.0."]}, "run_times": {"this_property": ["r²SCAN single point with band energies, 8 runs (9 atoms, 300 k-points): from 12 s (bands at 134 k-points) to 28 s (bands at 1,332 k-points) on 16 vCPUs (AMD EPYC), summing to 2.6 min.", "BoltzTraP2, band interpolation and Boltzmann transport, 4 runs (9 atoms, 6 bands): from 3 s (134 irreducible k-points) to 38 s (2,664 irreducible k-points) on 4 vCPUs (AMD EPYC), summing to 52 s.", "Together these used 45 vCPU-minutes."]}}